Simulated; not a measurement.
{"formula": "KNd(CO3)2", "space_group": "Pmn2_1", "property": "band gap under pressure", "method": {"name": "r²SCAN, from cells of slightly less and more volume with the shape and atoms relaxed, at 0 K", "program": "our DFT code", "known_error": "In our tests of r²SCAN on nine mostly stiff crystals without moments, the gap's dE/d ln V was on average 1.0 eV from the measured one and its dE/dP 7 meV per GPa, though a soft crystal's error per GPa can be many times that; none of those tests used our PAW files with 4f in the core."}, "notes": ["With 4f held in the core, the band edges are those of the other electrons, and the real crystal may have a 4f level between them.", "The remaining notes are on the crystal's structure and ground state.", "Nd is calculated as trivalent, with its 4f electrons held in the core, so their moment and levels are left out. Its PAW file is pslibrary's, regenerated with an added f projector that was set by agreement with VASP.", "The gap in r²SCAN is usually too narrow, but the 4f levels that are left out, above all Pr's and Tb's, can really lie inside a wide gap, and make the real one narrower still."], "caution": "Some of these results are doubtful; see the notes after them.", "structure": {"cell": {"a": 9.754, "b": 6.495, "c": 8.538}, "sites": [["K", "4b", 0.2377, 0.0456, 0], ["Nd", "2a", 0, 0.4666, 0.2325], ["Nd", "2a", 0, 0.5317, 0.7343], ["C", "2a", 0, 0.9091, 0.2305], ["C", "2a", 0, 0.9734, 0.7454], ["C", "4b", 0.2496, 0.5376, 0.9253], ["O", "2a", 0, 0.1048, 0.2122], ["O", "2a", 0, 0.1696, 0.7504], ["O", "2a", 0, 0.8667, 0.8729], ["O", "2a", 0, 0.8762, 0.6131], ["O", "4b", 0.1137, 0.8079, 0.2381], ["O", "4b", 0.1337, 0.4713, 0.4923], ["O", "4b", 0.1387, 0.4651, 0.984], ["O", "4b", 0.2455, 0.6164, 0.7863]], "relaxed_in": "r²SCAN", "starting_structure": "a calculated one from the Materials Project"}, "values": {"gap_slope_with_pressure_meV_per_GPa": 23.1, "gap_slope_with_log_volume_eV": -1.29, "least_direct_gap_slope_with_log_volume_eV": -1.04, "hydrostatic_bulk_modulus_GPa": 56.1}, "ground_state": {"method": "r²SCAN", "program": "our DFT code", "energy_above_hull_meV_per_atom": 0, "band_gap_eV": 5.01, "magnetic_order_without_4f_moments": "none"}, "notes_on_the_results": {"notes": ["With 2% less and more volume (steps of 0.02 in ln V), and the shape and atoms relaxed, the pressure changes by +1.15 and −1.09 GPa, which is a bulk modulus of 56.1 GPa. Each 1% of volume changes a by 0.23%, b by 0.23% and c by 0.54%.", "The r²SCAN gap changes by +28 meV when squeezed and by −24 meV when stretched, so dE/d ln V is −1.29 eV and dE/dP is 23.1 meV per GPa.", "The least direct gap changes by +18 meV when squeezed and by −23 meV when stretched, so its dE/d ln V is −1.04 eV and its dE/dP is 18.5 meV per GPa.", "Its elastic constants didn't settle whether the structure is mechanically stable, and these results are for it with its symmetry kept."]}, "run_times": {"this_property": ["Our DFT code, r²SCAN relaxation in a fixed cell, 6 runs (40 atoms, 72 k-points): from 68 s (4 steps) to 2.9 min (6 steps) on 16 vCPUs (Intel Xeon), summing to 12 min.", "Our DFT code, r²SCAN single point with band energies, 3 runs (40 atoms, 24 k-points, bands at 52 k-points): 19 to 67 s each on 16 vCPUs, summing to 2.1 min.", "Together these used 3.8 vCPU-hours."]}}